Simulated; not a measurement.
{"formula": "CrO3", "space_group": "Pmc2_1", "property": "refractive index and optical absorption", "method": {"name": "r²SCAN+rVV10 by independent particles, moved to HSE06's gap, without excitons, local fields, phonons or spin–orbit coupling", "program": "dft", "known_error": "In our tests on 54 crystals with direct gaps over 1.2 eV, it missed the refractive index measured below the gap by 3% on average, while Abbe numbers were about a quarter too high, and absorption near the edge was often only half the measured."}, "notes": ["Local fields would lower the index and the absorption most for light polarised perpendicular to its chains.", "The chromate ion also absorbs light below this gap, by an excitation within the ion, so the gap is no edge of absorption. The onsets and the Abbe number are then too high, and the index too low.", "The onsets share the error of HSE06's gap. We have no test on chromates, and in our tests on 35 oxides of other early transition metals with wide gaps, HSE06 lay 1.0 eV above the measured edge of absorption on average.", "Coordinates of k are in the reciprocal axes of the conventional cell.", "The remaining notes are on the crystal's structure and ground state.", "The gap in r²SCAN+rVV10 is typically 20 to 30% too narrow, by our tests."], "structure": {"cell": {"a": 3.069, "b": 6.475, "c": 5.414}, "sites": [["Cr", "2a", 0, 0.2296, 0], ["O", "2a", 0, 0.0048, 0.4245], ["O", "2a", 0, 0.3536, 0.7517], ["O", "2b", 0.5, 0.2834, 0.1447]], "relaxed_in": "r²SCAN+rVV10", "starting_structure": "a calculated one from the Alexandria database"}, "values": {"refractive_index_at_long_wavelengths": 2.23, "electronic_permittivity": 4.99, "refractive_index_at_589_nm": 2.36, "refractive_index_at_589_nm_by_polarisation": {"along a": 2.33, "along b": 2.52, "along c": 2.23}, "birefringence_at_long_wavelengths": 0.227, "birefringence_at_589_nm": 0.282, "abbe_number": 12, "onset_of_direct_absorption_at_1_per_μm_eV": 3.14, "onset_above_band_gap_eV": 0.18, "onset_of_direct_absorption_at_10_per_μm_eV": 3.71, "direct_absorption_at_589_nm_per_μm": 0, "efficiency_of_an_ideal_solar_cell_0.5_μm_thick_by_direct_absorption_percent": 2.9}, "measured": ["Measured on CrO3 (Ama2): refractive index 1.634 (film, at 193 nm).", "Measured on CrO3 (Ama2): refractive index 1.722 (film, at 248 nm).", "Measured on CrO3 (Ama2): refractive index 1.874 (film, at 564 nm)."], "ground_state": {"method": "r²SCAN+rVV10", "program": "dft", "energy_above_hull_meV_per_atom": 90, "magnetic_order": "none"}, "notes_on_the_results": {"notes": ["Every transition is moved up by 1.14 eV, which makes the least direct gap 3.14 eV, as in HSE06. The band gap in HSE06 is 2.97 eV, and without phonons nothing is absorbed between the two.", "The transition across r²SCAN+rVV10's least direct gap, at the zone-boundary point k = (0.5, 0.5, 0), is weak: its Kane energy 2|p|²/m is 0.26 eV, as a mean over polarisations (0.00 along a, 0.77 along b and 0.00 along c). The first transition at that point whose mean Kane energy is 1 eV or more lies 1.26 eV higher.", "Some polarisation reaches 1 per μm at 3.14 eV, and at 3.40 eV all of them do, a spread of 0.27 eV. By axis, it is first reached at 3.40 eV along a, 3.14 eV along b and 3.37 eV along c.", "Up to 10 eV, the mean ε₂, smoothed by 0.1 eV, has peaks of 8.0 at 4.6 eV, 6.6 at 7.1 eV and 6.4 at 8.4 eV.", "Sunlight (AM1.5G) offers 2.0 mA/cm² above the band gap of 2.97 eV, of which a film 500 nm thick on a mirror, with no reflection at its front, absorbs 1.2 by direct transitions. With only the radiative loss of a perfect absorber with that gap, a film's efficiency would be 2.9%.", "The remaining notes are on the crystal's structure and ground state.", "Another structure of this formula, one from the Materials Project in space group Ama2, lies 47 meV per atom below the crystal."]}, "run_times": {"this_property": ["HSE06 single point with band energies (8 atoms, 108 k-points, bands at 7 k-points): 26 s on 16 vCPUs (Intel Xeon).", "r²SCAN+rVV10 single point with independent-particle optics (8 atoms, 168 k-points, 84-point k-mesh for the optics, 67 bands, k·p interpolation between the k-points): 23 s on 4 vCPUs (AMD EPYC).", "r²SCAN+rVV10 single point with independent-particle optics (8 atoms, 168 k-points, 1 k-point for the optics, 22 empty bands): 16 s on 4 vCPUs (AMD EPYC).", "Together these used 9.5 vCPU-minutes."]}}